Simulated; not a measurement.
{"formula": "NbNi3", "space_group": "Pmmn", "property": "relaxed structure and ground state", "method": {"name": "revPBE+D3", "program": "dft", "in_general": "The crystal is relaxed with density functional theory in a plane-wave PAW code, using revPBE+D3, with spin. That is revPBE, a GGA functional, with the D3(BJ) correction for dispersion forces. DFT starts from a learned potential's guess (PET-MAD or PET-OMat) where that lies near the starting structure, and from the starting structure too where the guess goes far. A few collinear magnetic orders are tried wherever a moment survives, and the relaxation keeps the starting symmetry unless such an order lowers it. All this is at 0 K, for perfectly ordered crystals, without zero-point energy, spin–orbit coupling or a Hubbard U."}, "structure": {"origin_choice": 2, "cell": {"a": 4.182, "b": 5.035, "c": 4.481}, "sites": [["Nb", "2a", 0.25, 0.25, 0.1518], ["Ni", "2b", 0.25, 0.75, 0.1821], ["Ni", "4e", 0.25, 0.0007, 0.6589]], "relaxed_in": "revPBE+D3", "starting_structure": "a measured one from the Crystallography Open Database", "before_relaxation": {"space_group": "Pmmn", "origin_choice": 2, "cell": {"a": 4.25, "b": 5.11, "c": 4.54}, "sites": [["Nb", "2a", 0.25, 0.25, 0.167], ["Ni", "2b", 0.25, 0.75, 0.167], ["Ni", "4e", 0.25, 0, 0.667]]}}, "values": {"volume_Å3_per_atom": 11.79, "density_g_per_cm3": 9.47, "formation_energy_eV_per_atom": -0.33, "band_gap_eV": 0.0, "magnetic_order": "none"}, "measured": ["Measured at an unlisted temperature: a = 4.250 Å, b = 5.110 Å and c = 4.540 Å (Zhurnal Neorganicheskoi Khimii 3, 1626, 1958; COD 1522733). The relaxed volume is 4.3% smaller. In the measured cell, the relaxed fractional coordinates put every atom within 0.07 Å of its measured place."], "notes_on_the_results": {"notes": ["Relaxed NbNi₃: space group Pmmn, 8 atoms in the primitive cell, 11.79 Å³ per atom, 9.47 g/cm³", "Neighbours: Nb has 12 Ni at 2.52 to 2.60 Å [anticuboctahedron]. Ni1 has 8 Ni (2 at 2.48, 4 at 2.54 and 2 at 2.66 Å) and 4 Nb (2 at 2.52 and 2 at 2.57 Å) [anticuboctahedron]. Ni2 has 8 Ni at 2.48 to 2.66 Å and 4 Nb (1 at 2.54, 2 at 2.59 and 1 at 2.60 Å) [anticuboctahedron]. The shortest Nb–Nb distance is 3.54 Å.", "Formation energy: −0.330 eV per atom, from bcc Nb (space group Im-3m) and ferromagnetic fcc Ni (space group Fm-3m).", "Magnetism: no moments. No lower state came from starting with parallel spins.", "Band gap (revPBE+D3): none, so it is a metal. The density of states at the Fermi level, averaged over about 0.1 eV, is 0.65 per eV per atom."]}, "run_times": {"this_calculation": ["revPBE+D3 single point, 5 runs (8 atoms): from 9 s (96 k-points, spin-polarised) to 24 s (896 k-points) on 4 vCPUs (Intel Xeon), summing to 75 s.", "revPBE+D3 relaxation (8 atoms, 420 k-points, 6 steps): 31 s on 4 vCPUs (Intel Xeon).", "revPBE+D3 single point with band energies (8 atoms, 490 k-points, bands at 380 k-points): 38 s on 4 vCPUs (Intel Xeon).", "s-dftd3, D3 dispersion energies at several volumes (8 atoms): 1 s on 4 vCPUs (Intel Xeon).", "Together these used 9.7 vCPU-minutes."]}}